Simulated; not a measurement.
{"formula": "Rb11O5Br", "space_group": "C2/m", "property": "electric field gradients and quadrupole couplings", "method": {"name": "r²SCAN+rVV10", "program": "dft", "known_error": "In our tests on 74 crystals, 83 quadrupole couplings of various elements lay typically 10% from the measured ones, and within 25% four times in five, though small ones can be far off."}, "notes": ["The gradients are for atoms at rest. Vzz is the tensor's principal value of largest size. A coupling is the size of eQVzz/h, for the isotope's tabulated quadrupole moment Q (Stone, IAEA, INDC(NDS)-0833, 2021). A site's number counts its element's sites in the structure's order."], "caution": "Some of these results are doubtful; see the notes after them.", "structure": {"cell": {"a": 10.98, "b": 12.835, "c": 7.219, "beta": 111.63}, "sites": [["Rb", "2a", 0, 0, 0], ["Rb", "4i", 0.3211, 0, 0.1466], ["Rb", "8j", 0.0814, 0.2269, 0.8153], ["Rb", "8j", 0.1996, 0.3716, 0.4333], ["O", "2d", 0, 0.5, 0.5], ["O", "8j", 0.1835, 0.1814, 0.1969], ["Br", "2c", 0, 0, 0.5]], "relaxed_in": "r²SCAN+rVV10", "starting_structure": "a calculated one from the Alexandria database"}, "values": {"sites": {"Rb1": {"Vzz_1e21_V_per_m2": 11.0, "asymmetry": 0.16, "isotope": "87Rb", "quadrupole_coupling_size_MHz": 35.6, "highest_NQR_line_MHz": 17.9}, "Rb2": {"Vzz_1e21_V_per_m2": 7.94, "asymmetry": 0.09, "isotope": "87Rb", "quadrupole_coupling_size_MHz": 25.6, "highest_NQR_line_MHz": 12.8}, "Rb3": {"Vzz_1e21_V_per_m2": 12.4, "asymmetry": 0.86, "isotope": "87Rb", "quadrupole_coupling_size_MHz": 40.1, "highest_NQR_line_MHz": 22.4}, "Rb4": {"Vzz_1e21_V_per_m2": 8.41, "asymmetry": 0.53, "isotope": "87Rb", "quadrupole_coupling_size_MHz": 27.1, "highest_NQR_line_MHz": 14.2}, "O1": {"Vzz_1e21_V_per_m2": -3.34, "asymmetry": 0.57, "isotope": "17O", "quadrupole_coupling_size_MHz": 2.07, "highest_NQR_line_MHz": 0.587}, "O2": {"Vzz_1e21_V_per_m2": 2.04, "asymmetry": 0.63, "isotope": "17O", "quadrupole_coupling_size_MHz": 1.26, "highest_NQR_line_MHz": 0.354}, "Br": {"Vzz_1e21_V_per_m2": 6.67, "asymmetry": 0.58, "Vzz_axis": "at 53° to its shortest bond (to Rb)", "isotope": "79Br", "quadrupole_coupling_size_MHz": 49.8, "highest_NQR_line_MHz": 26.2}}}, "ground_state": {"method": "r²SCAN+rVV10", "program": "dft", "energy_above_hull_meV_per_atom": 73, "magnetic_order": "none"}, "notes_on_the_results": {"notes": ["By Löwdin's projections, Br's p orbital along the axis of Vzz holds 1.90 electrons, and the two across it 1.92 each on average. These counts move charge from anions to cations, so they compare only between sites with like neighbours, and to about 0.03 electron. In our tests an imbalance of under 0.2 electron followed the gradient poorly.", "Where the asymmetry is near 1, Vzz's sign and axis say little.", "The remaining notes are on the crystal's structure and ground state.", "The crystal's relaxation moved far from the starting structure.", "At its size, the gap in r²SCAN+rVV10 is typically 20 to 40% too narrow, by our tests, and can be under half the real one."]}, "run_times": {"this_property": ["r²SCAN+rVV10 single point with electric field gradients (17 atoms, 80 k-points): 16 s on 16 vCPUs (Intel Xeon).", "r²SCAN+rVV10 single point (17 atoms, 80 k-points): 19 s on 16 vCPUs (Intel Xeon).", "Together these used 9.3 vCPU-minutes."]}}